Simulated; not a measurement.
{"formula": "MgTi2Si4O12", "space_group": "P1", "property": "orbital make-up of the electronic states", "method": {"name": "r²SCAN+U (U = 1.4 eV on Ti), with Löwdin's projections of the states", "program": "our DFT code", "known_error": "In our tests on eleven compounds of Cr to Ni, VASP's U, which acts on other orbitals than our DFT code's, gave the d states 1 to 9 points more of the valence edge, in one made the lowest empty state another band's, and moved the d states' centre up by up to 0.4 eV and the anion's p down by up to 0.6 in the five where those were compared, while another choice of orbitals often changes a share by 10 to 60% of itself."}, "notes": ["Our DFT code projects the states on free atoms' orbitals, made orthogonal by Löwdin's method, and our own script averages over energy, so counts and shares are approximate.", "A shell's centre is the mean energy of the middle 80% of its filled states, over all its element's atoms, and its marks are the means around their 10% and 90% points. Its count includes its share of the bonds, so a formally empty shell has one too.", "What a shell has below the lowest energy that is counted, as in the 2s bands of N, O and F, is left out, so its count can be short.", "Energies are from the valence-band top, and states are counted down to −12 eV. A shell may have gaps between its marks, so its centre is a mean and needn't be a level. Weight in a distant band can pull a mark far out, and the centre too.", "The U lowers the filled states of the shell that it acts on and raises the empty ones, so these figures depend on its size.", "The shares of the highest filled and the lowest empty state are means over any states that are degenerate with them. Those within 0.3 eV can differ, since a flatter band nearby can outweigh that state.", "The rest of the states lies in shells that aren't named, such as most elements' outer s, or in no orbital, as between the atoms. Most metals' empty p shells aren't projected on, so their neighbours' counts and shares take in part of that weight.", "The remaining notes are on the crystal's structure and ground state.", "r²SCAN+U can choose the wrong magnetic order, or give one to a crystal that really has none.", "A U can give moments to a compound with one d electron that really has none, as it does the metal SrVO₃, and VO₂, whose ions really pair.", "With a U, an order of the d orbitals can distort a crystal far more than it really does."], "caution": "The crystal's structure or ground state is in some doubt; see the notes after the results.", "values": {"filled_shells": {"Ti 3d": {"electrons_per_atom": 2.1, "centre_eV": -3.56, "lower_mark_eV": -7.6, "upper_mark_eV": 0.0}, "Si 3p": {"electrons_per_atom": 0.9, "centre_eV": -7.4, "lower_mark_eV": -9.7, "upper_mark_eV": -4.9}, "O 2p": {"electrons_per_atom": 5.2, "centre_eV": -5.65, "lower_mark_eV": -8.8, "upper_mark_eV": -3.6}}, "shares_within_0.3_eV_of_the_valence_band_top_percent": {"Ti 3d": 82, "O 2p": 15, "Si 3p": 1, "the rest": 2}, "shares_within_0.3_eV_of_the_conduction_band_bottom_percent": {"Ti 3d": 88, "O 2p": 8, "Si 3p": 1, "the rest": 3}, "shares_of_the_highest_filled_state_percent": {"Ti 3d": 81, "O 2p": 16, "Si 3p": 1, "the rest": 2}, "shares_of_the_lowest_empty_state_percent": {"Ti 3d": 89, "O 2p": 7, "Si 3p": 1, "the rest": 3}}, "structure": {"cell": {"a": 5.335, "b": 6.543, "c": 6.618, "alpha": 83.4, "beta": 74.75, "gamma": 74.98}, "sites": [["Mg", "1a", 0, 0, 0], ["Ti", "1a", 0.0081, 0.3862, 0.6228], ["Ti", "1a", 0.4992, 0.1898, 0.8127], ["Si", "1a", 0.0257, 0.894, 0.5185], ["Si", "1a", 0.4766, 0.6588, 0.9368], ["Si", "1a", 0.5221, 0.0667, 0.3397], ["Si", "1a", 0.9707, 0.48, 0.1162], ["O", "1a", 0.0331, 0.6654, 0.632], ["O", "1a", 0.0885, 0.3009, 0.9365], ["O", "1a", 0.1661, 0.6496, 0.0622], ["O", "1a", 0.3161, 0.9138, 0.3752], ["O", "1a", 0.4039, 0.2326, 0.5248], ["O", "1a", 0.4093, 0.9053, 0.8561], ["O", "1a", 0.59, 0.4745, 0.7694], ["O", "1a", 0.5973, 0.1424, 0.0953], ["O", "1a", 0.6829, 0.6232, 0.0863], ["O", "1a", 0.8284, 0.9388, 0.3566], ["O", "1a", 0.9148, 0.0719, 0.6987], ["O", "1a", 0.9622, 0.3699, 0.341]], "relaxed_in": "r²SCAN+U (U = 1.4 eV on Ti)", "starting_structure": "a calculated one from the Materials Project"}, "ground_state": {"method": "r²SCAN+U", "program": "our DFT code", "energy_above_hull_meV_per_atom": 27, "magnetic_order": "antiferromagnetic"}, "notes_on_the_results": {"notes": ["The remaining notes are on the crystal's structure and ground state.", "The crystal's relaxation began in space group C2 with 19 atoms in the primitive cell, and didn't keep that symmetry.", "The electrons with a U may settle in several states, and this is the lowest that a search found in this cell."]}, "run_times": {"this_property": ["Our DFT code, r²SCAN+U single point with density of states (38 atoms, 48 k-points, 486-point k-mesh for the density of states, spin-polarised): 6.0 min on 16 vCPUs (Intel Xeon)."]}}